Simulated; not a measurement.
{"material": "amorphous Nb₀.₈Sn₀.₂O₂.₄ on GaN", "family": "amorphous insulators on GaN and silicon carbide", "design": {"channel": "GaN", "host": "Nb", "guest": "Sn", "share": 0.2, "nitrogen": 0}, "what": "one periodic stack of amorphous Nb₀.₈Sn₀.₂O₂.₄ and GaN(0001), with two interfaces", "formula": "Ga120Nb24Sn6H18N120O81", "method": "Quenched from the melt with the learned potential PET-MAD, and partly relaxed in r²SCAN with the channel's inner planes held. The barriers use this stack's line-up, HSE06 edges for the channel, and dielectric-dependent PBE0 edges for the vibrating glass. The channel is two mirrored halves, whose backs are capped with hydrogen and face each other across a gap.", "check_against_measurements": {"summary": "Barriers for holes were compared with 18 photoemission values from three groups, mostly of simple oxides on GaN. A change of insulator within one group's values was 0.63 eV off, against 1.03 eV for predicting no change, but among the metal oxides alone it was hardly better than predicting no change. Barriers for electrons failed the same check (1.6 eV off, no better than no change), and oxynitrides, the interface's own dipole and the other properties are unchecked.", "properties": {"barrier for holes": {"bar": "missed, with an error in a change of 0.63 eV, where 0.5 was allowed and predicting no change gives 1.03", "least_change_taken_as_resolved": "0.65 eV"}}, "failed": {"barrier for electrons": "an error in a change of 1.63 eV, against a bar of 0.50 and 1.60 for predicting no change"}}, "known_limit": "Against 12 measured cases on GaN and SiC, ten of this method's conduction edges were within about 0.8 eV, as often high as low. MgO's was about 3 eV too low, and that of an oxide of Al and Ti 1.5 eV too high. So a change in the barrier for electrons between insulators was no better than predicting none.", "caveats": ["By our own rule, a cell is partly crystallised if its cations' strongest Bragg peak is over half a perfect crystal's. Glassy ones have 0.15 to 0.4 of it, and some lie between.", "The hybrid's gaps of these glasses can miss those of real films by about 2 eV either way. Silica's is 9.9 eV against a measured 8.9 (Afanas'ev and Stesmans, 2000), and MgO's barriers on GaN are 2.3 eV for holes and 0.1 for electrons, against a measured 1.2 and 2.8 (Supardan and colleagues, 2019)."], "quench_ps": 13.8, "partly_crystallised": false, "strongest_bragg_peak_of_the_cations": 0.358, "barriers_ev": {"electrons": 0.613, "holes": 1.515}, "r2scan_gap_at_one_k_point_ev": 2.313, "largest_force_left_ev_angstrom": 0.174, "structure_from_learned_potential": {"lattice_angstrom": [[9.567, 5.524, 0.0], [-9.567, 5.524, 0.0], [0.0, 0.0, 50.533]], "sites_fractional": [["Ga", 0.0034, 0.5, 0.5574], ["Ga", 0.1645, 0.8313, 0.5538], ["Ga", 0.9995, 0.9979, 0.5536], ["Ga", 0.1648, 0.3291, 0.5536], ["Ga", 0.3314, 0.6647, 0.552], ["Ga", 0.3345, 0.1685, 0.5531], ["Ga", 0.5017, 0.5045, 0.5542], ["Ga", 0.6654, 0.8319, 0.555], ["Ga", 0.5013, 0.0002, 0.5555], ["Ga", 0.6652, 0.3325, 0.5572], ["Ga", 0.833, 0.6677, 0.5558], ["Ga", 0.8354, 0.1689, 0.5579], ["N", 0.165, 0.6657, 0.5419], ["N", 0.3341, 0.9996, 0.5431], ["N", 0.1659, 0.1635, 0.541], ["N", 0.3318, 0.4968, 0.5419], ["N", 0.501, 0.8343, 0.5417], ["N", 0.5017, 0.336, 0.5422], ["N", 0.6689, 0.669, 0.5419], ["N", 0.8321, 0.0002, 0.5436], ["N", 0.6676, 0.167, 0.5438], ["N", 0.8342, 0.5, 0.5445], ["N", 0.9979, 0.8312, 0.5416], ["N", 0.9992, 0.333, 0.5425], ["Ga", 0.1653, 0.6656, 0.5036], ["Ga", 0.3338, 0.9997, 0.5039], ["Ga", 0.1665, 0.1663, 0.5031], ["Ga", 0.3332, 0.4989, 0.5034], ["Ga", 0.5009, 0.8342, 0.5035], ["Ga", 0.5012, 0.3341, 0.5039], ["Ga", 0.6675, 0.6673, 0.5037], ["Ga", 0.8329, 0.0007, 0.5044], ["Ga", 0.6674, 0.1672, 0.5048], ["Ga", 0.8337, 0.4999, 0.5051], ["Ga", 0.9992, 0.8327, 0.5035], ["Ga", 0.9991, 0.3333, 0.5043], ["N", 0.0, 0.5, 0.4912], ["N", 0.1667, 0.8333, 0.4912], ["N", 0.0, 0.0, 0.4912], ["N", 0.1667, 0.3333, 0.4912], ["N", 0.3333, 0.6667, 0.4912], ["N", 0.3333, 0.1667, 0.4912], ["N", 0.5, 0.5, 0.4912], ["N", 0.6667, 0.8333, 0.4912], ["N", 0.5, 0.0, 0.4912], ["N", 0.6667, 0.3333, 0.4912], ["N", 0.8333, 0.6667, 0.4912], ["N", 0.8333, 0.1667, 0.4912], ["Ga", 0.0, 0.5, 0.4524], ["Ga", 0.1667, 0.8333, 0.4524], ["Ga", 0.0, 0.0, 0.4524], ["Ga", 0.1667, 0.3333, 0.4524], ["Ga", 0.3333, 0.6667, 0.4524], ["Ga", 0.3333, 0.1667, 0.4524], ["Ga", 0.5, 0.5, 0.4524], ["Ga", 0.6667, 0.8333, 0.4524], ["Ga", 0.5, 0.0, 0.4524], ["Ga", 0.6667, 0.3333, 0.4524], ["Ga", 0.8333, 0.6667, 0.4524], ["Ga", 0.8333, 0.1667, 0.4524], ["N", 0.1667, 0.6667, 0.4398], ["N", 0.3333, 1.0, 0.4398], ["N", 0.1667, 0.1667, 0.4398], ["N", 0.3333, 0.5, 0.4398], ["N", 0.5, 0.8333, 0.4398], ["N", 0.5, 0.3333, 0.4398], ["N", 0.6667, 0.6667, 0.4398], ["N", 0.8333, 1.0, 0.4398], ["N", 0.6667, 0.1667, 0.4398], ["N", 0.8333, 0.5, 0.4398], ["N", 0.0, 0.8333, 0.4398], ["N", 1.0, 0.3333, 0.4398], ["Ga", 0.1667, 0.6667, 0.401], ["Ga", 0.3333, 1.0, 0.401], ["Ga", 0.1667, 0.1667, 0.401], ["Ga", 0.3333, 0.5, 0.401], ["Ga", 0.5, 0.8333, 0.401], ["Ga", 0.5, 0.3333, 0.401], ["Ga", 0.6667, 0.6667, 0.401], ["Ga", 0.8333, 1.0, 0.401], ["Ga", 0.6667, 0.1667, 0.401], ["Ga", 0.8333, 0.5, 0.401], ["Ga", 0.0, 0.8333, 0.401], ["Ga", 1.0, 0.3333, 0.401], ["N", 0.0, 0.5, 0.3884], ["N", 0.1667, 0.8333, 0.3884], ["N", 0.0, 0.0, 0.3884], ["N", 0.1667, 0.3333, 0.3884], ["N", 0.3333, 0.6667, 0.3884], ["N", 0.3333, 0.1667, 0.3884], ["N", 0.5, 0.5, 0.3884], ["N", 0.6667, 0.8333, 0.3884], ["N", 0.5, 0.0, 0.3884], ["N", 0.6667, 0.3333, 0.3884], ["N", 0.8333, 0.6667, 0.3884], ["N", 0.8333, 0.1667, 0.3884], ["Ga", 0.0, 0.5, 0.3497], ["Ga", 0.1667, 0.8333, 0.3497], ["Ga", 0.0, 0.0, 0.3497], ["Ga", 0.1667, 0.3333, 0.3497], ["Ga", 0.3333, 0.6667, 0.3497], ["Ga", 0.3333, 0.1667, 0.3497], ["Ga", 0.5, 0.5, 0.3497], ["Ga", 0.6667, 0.8333, 0.3497], ["Ga", 0.5, 0.0, 0.3497], ["Ga", 0.6667, 0.3333, 0.3497], ["Ga", 0.8333, 0.6667, 0.3497], ["Ga", 0.8333, 0.1667, 0.3497], ["N", 0.1667, 0.6667, 0.337], ["N", 0.3333, 1.0, 0.337], ["N", 0.1667, 0.1667, 0.337], ["N", 0.3333, 0.5, 0.337], ["N", 0.5, 0.8333, 0.337], ["N", 0.5, 0.3333, 0.337], ["N", 0.6667, 0.6667, 0.337], ["N", 0.8333, 1.0, 0.337], ["N", 0.6667, 0.1667, 0.337], ["N", 0.8333, 0.5, 0.337], ["N", 0.0, 0.8333, 0.337], ["N", 1.0, 0.3333, 0.337], ["H", 0.3333, 1.0, 0.3168], ["H", 0.1667, 0.1667, 0.3168], ["H", 0.3333, 0.5, 0.3168], ["H", 0.5, 0.8333, 0.3168], ["H", 0.6667, 0.6667, 0.3168], ["H", 0.6667, 0.1667, 0.3168], ["H", 0.8333, 0.5, 0.3168], ["H", 0.0, 0.8333, 0.3168], ["H", 1.0, 0.3333, 0.3168], ["Ga", 0.997, 0.5003, 0.0005], ["Ga", 0.1681, 0.8372, 0.0004], ["Ga", 0.9992, 0.0068, 0.0], ["Ga", 0.1699, 0.342, 0.0019], ["Ga", 0.3351, 0.6703, 0.9994], ["Ga", 0.3282, 0.1687, 0.0027], ["Ga", 0.4992, 0.5052, 0.9998], ["Ga", 0.6712, 0.8373, 0.9978], ["Ga", 0.5029, 0.0054, 0.9985], ["Ga", 0.668, 0.336, 0.0015], ["Ga", 0.8347, 0.6701, 0.9996], ["Ga", 0.8292, 0.1667, 0.0002], ["N", 0.1665, 0.6695, 0.0128], ["N", 0.3346, 0.0031, 0.0129], ["N", 0.1641, 0.1708, 0.014], ["N", 0.3381, 0.5086, 0.0137], ["N", 0.5044, 0.8389, 0.0108], ["N", 0.4982, 0.3368, 0.0119], ["N", 0.6678, 0.6703, 0.0124], ["N", 0.8318, 0.0004, 0.0131], ["N", 0.6631, 0.1684, 0.0136], ["N", 0.833, 0.5044, 0.0132], ["N", 0.0014, 0.8389, 0.0117], ["N", 0.9974, 0.3342, 0.0127], ["Ga", 0.167, 0.6669, 0.0512], ["Ga", 0.334, 0.9998, 0.0514], ["Ga", 0.1655, 0.1667, 0.052], ["Ga", 0.3346, 0.5017, 0.0517], ["Ga", 0.5013, 0.8343, 0.0503], ["Ga", 0.5001, 0.3345, 0.0513], ["Ga", 0.667, 0.6678, 0.0509], ["Ga", 0.8327, 0.9994, 0.0512], ["Ga", 0.6659, 0.1661, 0.0515], ["Ga", 0.8338, 0.5011, 0.0515], ["Ga", 0.0002, 0.8342, 0.0509], ["Ga", 0.9992, 0.333, 0.0513], ["N", 0.0, 0.5, 0.0641], ["N", 0.1667, 0.8333, 0.0641], ["N", 0.0, 0.0, 0.0641], ["N", 0.1667, 0.3333, 0.0641], ["N", 0.3333, 0.6667, 0.0641], ["N", 0.3333, 0.1667, 0.0641], ["N", 0.5, 0.5, 0.0641], ["N", 0.6667, 0.8333, 0.0641], ["N", 0.5, 0.0, 0.0641], ["N", 0.6667, 0.3333, 0.0641], ["N", 0.8333, 0.6667, 0.0641], ["N", 0.8333, 0.1667, 0.0641], ["Ga", 0.0, 0.5, 0.1028], ["Ga", 0.1667, 0.8333, 0.1028], ["Ga", 0.0, 0.0, 0.1028], ["Ga", 0.1667, 0.3333, 0.1028], ["Ga", 0.3333, 0.6667, 0.1028], ["Ga", 0.3333, 0.1667, 0.1028], ["Ga", 0.5, 0.5, 0.1028], ["Ga", 0.6667, 0.8333, 0.1028], ["Ga", 0.5, 0.0, 0.1028], ["Ga", 0.6667, 0.3333, 0.1028], ["Ga", 0.8333, 0.6667, 0.1028], ["Ga", 0.8333, 0.1667, 0.1028], ["N", 0.1667, 0.6667, 0.1155], ["N", 0.3333, 1.0, 0.1155], ["N", 0.1667, 0.1667, 0.1155], ["N", 0.3333, 0.5, 0.1155], ["N", 0.5, 0.8333, 0.1155], ["N", 0.5, 0.3333, 0.1155], ["N", 0.6667, 0.6667, 0.1155], ["N", 0.8333, 1.0, 0.1155], ["N", 0.6667, 0.1667, 0.1155], ["N", 0.8333, 0.5, 0.1155], ["N", 0.0, 0.8333, 0.1155], ["N", 1.0, 0.3333, 0.1155], ["Ga", 0.1667, 0.6667, 0.1542], ["Ga", 0.3333, 1.0, 0.1542], ["Ga", 0.1667, 0.1667, 0.1542], ["Ga", 0.3333, 0.5, 0.1542], ["Ga", 0.5, 0.8333, 0.1542], ["Ga", 0.5, 0.3333, 0.1542], ["Ga", 0.6667, 0.6667, 0.1542], ["Ga", 0.8333, 1.0, 0.1542], ["Ga", 0.6667, 0.1667, 0.1542], ["Ga", 0.8333, 0.5, 0.1542], ["Ga", 0.0, 0.8333, 0.1542], ["Ga", 1.0, 0.3333, 0.1542], ["N", 0.0, 0.5, 0.1669], ["N", 0.1667, 0.8333, 0.1669], ["N", 0.0, 0.0, 0.1669], ["N", 0.1667, 0.3333, 0.1669], ["N", 0.3333, 0.6667, 0.1669], ["N", 0.3333, 0.1667, 0.1669], ["N", 0.5, 0.5, 0.1669], ["N", 0.6667, 0.8333, 0.1669], ["N", 0.5, 0.0, 0.1669], ["N", 0.6667, 0.3333, 0.1669], ["N", 0.8333, 0.6667, 0.1669], ["N", 0.8333, 0.1667, 0.1669], ["Ga", 0.0, 0.5, 0.2056], ["Ga", 0.1667, 0.8333, 0.2056], ["Ga", 0.0, 0.0, 0.2056], ["Ga", 0.1667, 0.3333, 0.2056], ["Ga", 0.3333, 0.6667, 0.2056], ["Ga", 0.3333, 0.1667, 0.2056], ["Ga", 0.5, 0.5, 0.2056], ["Ga", 0.6667, 0.8333, 0.2056], ["Ga", 0.5, 0.0, 0.2056], ["Ga", 0.6667, 0.3333, 0.2056], ["Ga", 0.8333, 0.6667, 0.2056], ["Ga", 0.8333, 0.1667, 0.2056], ["N", 0.1667, 0.6667, 0.2182], ["N", 0.3333, 1.0, 0.2182], ["N", 0.1667, 0.1667, 0.2182], ["N", 0.3333, 0.5, 0.2182], ["N", 0.5, 0.8333, 0.2182], ["N", 0.5, 0.3333, 0.2182], ["N", 0.6667, 0.6667, 0.2182], ["N", 0.8333, 1.0, 0.2182], ["N", 0.6667, 0.1667, 0.2182], ["N", 0.8333, 0.5, 0.2182], ["N", 0.0, 0.8333, 0.2182], ["N", 1.0, 0.3333, 0.2182], ["H", 0.3333, 1.0, 0.2384], ["H", 0.1667, 0.1667, 0.2384], ["H", 0.3333, 0.5, 0.2384], ["H", 0.5, 0.8333, 0.2384], ["H", 0.6667, 0.6667, 0.2384], ["H", 0.6667, 0.1667, 0.2384], ["H", 0.8333, 0.5, 0.2384], ["H", 0.0, 0.8333, 0.2384], ["H", 1.0, 0.3333, 0.2384], ["O", 0.9715, 0.4167, 0.6463], ["Nb", 0.3552, 0.1827, 0.8122], ["O", 0.1437, 0.9901, 0.6324], ["O", 0.8289, 0.6792, 0.9629], ["O", 0.2782, 0.1364, 0.966], ["O", 0.4099, 0.5459, 0.6666], ["O", 0.1813, 0.843, 0.9628], ["O", 0.2078, 0.481, 0.6302], ["O", 0.1552, 0.6426, 0.9146], ["O", 0.7189, 0.0012, 0.8142], ["O", 0.6314, 0.5276, 0.635], ["Nb", 0.9934, 0.9691, 0.8301], ["O", 0.5259, 0.2627, 0.7396], ["Sn", 0.2505, 0.3662, 0.6562], ["O", 0.6928, 0.5074, 0.9211], ["O", 0.1403, 0.3516, 0.873], ["Nb", 0.5208, 0.0173, 0.7735], ["O", 0.865, 0.1139, 0.8723], ["O", 0.8348, 0.4392, 0.7643], ["O", 0.3492, 0.6693, 0.5883], ["O", 0.6983, 0.8323, 0.9604], ["O", 0.5136, 0.721, 0.7065], ["Nb", 0.2049, 0.3516, 0.7712], ["O", 0.1293, 0.4642, 0.7795], ["O", 0.681, 0.1759, 0.7026], ["O", 0.452, 0.9697, 0.7389], ["O", 0.6399, 0.81, 0.5922], ["Nb", 0.4356, 0.7232, 0.6725], ["O", 0.3671, 0.5286, 0.7536], ["O", 0.528, 0.5334, 0.9629], ["Nb", 0.4679, 0.8103, 0.6092], ["O", 0.6992, 0.1693, 0.7718], ["O", 0.2767, 0.3013, 0.8], ["O", 0.3209, 0.6738, 0.9634], ["O", 0.4994, 0.4668, 0.7115], ["O", 0.1459, 0.2891, 0.5894], ["O", 0.0285, 0.4972, 0.593], ["O", 0.7233, 0.2461, 0.9069], ["O", 0.2143, 0.1901, 0.91], ["O", 0.4936, 0.9687, 0.5922], ["Nb", 0.8211, 0.153, 0.835], ["O", 0.6413, 0.3186, 0.5932], ["O", 0.406, 0.0564, 0.7949], ["O", 0.8663, 0.8701, 0.8028], ["O", 0.0261, 0.9951, 0.5902], ["Nb", 0.6261, 0.0719, 0.8845], ["O", 0.4694, 0.9123, 0.6812], ["O", 0.5708, 0.7713, 0.6402], ["O", 0.5105, 0.8583, 0.785], ["O", 0.2342, 0.2748, 0.6902], ["Nb", 0.7436, 0.8698, 0.8859], ["Nb", 0.0165, 0.8164, 0.616], ["O", 0.8936, 0.9531, 0.9107], ["Sn", 0.511, 0.3621, 0.6102], ["Nb", 0.6429, 0.3861, 0.7648], ["O", 0.1807, 0.8778, 0.8584], ["Nb", 0.1292, 0.5908, 0.6468], ["O", 0.6775, 0.9837, 0.9134], ["O", 0.5391, 0.3283, 0.7964], ["O", 0.2244, 0.6241, 0.6789], ["O", 0.393, 0.1426, 0.6955], ["Nb", 0.5059, 0.0605, 0.7048], ["O", 0.7749, 0.1315, 0.9663], ["O", 0.3335, 0.1909, 0.5899], ["Nb", 0.6771, 0.6525, 0.9427], ["O", 0.8348, 0.7008, 0.5925], ["O", 0.1656, 0.0262, 0.8122], ["O", 0.0748, 0.2095, 0.6367], ["O", 0.3433, 0.2841, 0.6341], ["O", 0.8467, 0.1739, 0.5939], ["O", 0.2327, 0.9495, 0.9135], ["O", 0.578, 0.6685, 0.8101], ["O", 0.4492, 0.0402, 0.8843], ["O", 0.6846, 0.3371, 0.9656], ["Nb", 0.159, 0.66, 0.9483], ["O", 0.6442, 0.5449, 0.754], ["O", 0.851, 0.8119, 0.6357], ["O", 0.13, 0.8125, 0.5896], ["O", 0.3762, 0.1779, 0.8476], ["O", 0.6112, 0.9058, 0.8676], ["Sn", 0.1562, 0.2129, 0.9452], ["O", 0.6836, 0.1785, 0.8525], ["Nb", 0.6865, 0.6973, 0.6191], ["Sn", 0.8261, 0.031, 0.9414], ["O", 0.6594, 0.7842, 0.7556], ["O", 0.3352, 0.7604, 0.6374], ["O", 0.9959, 0.0471, 0.9641], ["O", 0.8939, 0.3114, 0.8148], ["O", 0.5262, 0.5257, 0.5904], ["Nb", 0.3677, 0.2797, 0.7142], ["O", 0.2168, 0.373, 0.9672], ["O", 0.0121, 0.2192, 0.7639], ["O", 0.9898, 0.1287, 0.8266], ["O", 0.262, 0.252, 0.7445], ["O", 0.0416, 0.701, 0.6399], ["Nb", 0.058, 0.1919, 0.888], ["O", 0.6456, 0.7102, 0.9075], ["O", 0.9988, 0.5145, 0.9644], ["O", 0.8467, 0.8542, 0.8574], ["O", 0.9962, 0.216, 0.9244], ["Nb", 0.2582, 0.0257, 0.877], ["Sn", 0.9174, 0.3258, 0.7758], ["Nb", 0.3332, 0.0311, 0.9443], ["O", 0.4669, 0.206, 0.9271], ["Nb", 0.5328, 0.6221, 0.7365], ["O", 0.1078, 0.0673, 0.8663], ["Sn", 0.0063, 0.3289, 0.6118], ["Nb", 0.1654, 0.1432, 0.6114], ["O", 0.4648, 0.0057, 0.962], ["Nb", 0.6574, 0.3309, 0.9301], ["Nb", 0.6726, 0.8219, 0.7937]]}, "structure_after_r2scan": {"lattice_angstrom": [[9.567, 5.524, 0.0], [-9.567, 5.524, 0.0], [0.0, 0.0, 50.533]], "sites_fractional": [["Ga", 0.0035, 0.4975, 0.5573], ["Ga", 0.1639, 0.8287, 0.554], ["Ga", 0.9988, 0.9951, 0.5532], ["Ga", 0.1649, 0.3268, 0.5535], ["Ga", 0.3316, 0.6623, 0.5524], ["Ga", 0.3343, 0.1657, 0.5526], ["Ga", 0.5018, 0.5018, 0.5543], ["Ga", 0.665, 0.8291, 0.5555], ["Ga", 0.5009, 0.9963, 0.5562], ["Ga", 0.6652, 0.3295, 0.557], ["Ga", 0.8333, 0.6656, 0.5558], ["Ga", 0.8352, 0.1665, 0.5577], ["N", 0.1656, 0.6637, 0.5421], ["N", 0.3343, 0.9966, 0.5432], ["N", 0.1657, 0.161, 0.5409], ["N", 0.3323, 0.4948, 0.542], ["N", 0.501, 0.8315, 0.542], ["N", 0.5018, 0.3339, 0.5421], ["N", 0.6688, 0.6668, 0.5421], ["N", 0.8314, 0.9976, 0.5436], ["N", 0.6667, 0.1635, 0.5439], ["N", 0.8343, 0.4978, 0.5445], ["N", 0.9979, 0.8288, 0.5415], ["N", 0.9994, 0.3307, 0.5424], ["Ga", 0.1655, 0.6655, 0.5037], ["Ga", 0.3339, 0.9991, 0.504], ["Ga", 0.1664, 0.1661, 0.5029], ["Ga", 0.3332, 0.4988, 0.5034], ["Ga", 0.5009, 0.834, 0.5037], ["Ga", 0.5013, 0.3341, 0.5037], ["Ga", 0.6676, 0.6673, 0.5038], ["Ga", 0.8326, 0.0003, 0.5044], ["Ga", 0.6671, 0.1665, 0.5048], ["Ga", 0.8337, 0.4997, 0.505], ["Ga", 0.9992, 0.8323, 0.5034], ["Ga", 0.9992, 0.3331, 0.5042], ["N", 0.0, 0.5, 0.4912], ["N", 0.1667, 0.8333, 0.4912], ["N", 0.0, 0.0, 0.4912], ["N", 0.1667, 0.3333, 0.4912], ["N", 0.3333, 0.6667, 0.4912], ["N", 0.3333, 0.1667, 0.4912], ["N", 0.5, 0.5, 0.4912], ["N", 0.6667, 0.8333, 0.4912], ["N", 0.5, 0.0, 0.4912], ["N", 0.6667, 0.3333, 0.4912], ["N", 0.8333, 0.6667, 0.4912], ["N", 0.8333, 0.1667, 0.4912], ["Ga", 0.0, 0.5, 0.4524], ["Ga", 0.1667, 0.8333, 0.4524], ["Ga", 0.0, 0.0, 0.4524], ["Ga", 0.1667, 0.3333, 0.4524], ["Ga", 0.3333, 0.6667, 0.4524], ["Ga", 0.3333, 0.1667, 0.4524], ["Ga", 0.5, 0.5, 0.4524], ["Ga", 0.6667, 0.8333, 0.4524], ["Ga", 0.5, 0.0, 0.4524], ["Ga", 0.6667, 0.3333, 0.4524], ["Ga", 0.8333, 0.6667, 0.4524], ["Ga", 0.8333, 0.1667, 0.4524], ["N", 0.1667, 0.6667, 0.4398], ["N", 0.3333, 1.0, 0.4398], ["N", 0.1667, 0.1667, 0.4398], ["N", 0.3333, 0.5, 0.4398], ["N", 0.5, 0.8333, 0.4398], ["N", 0.5, 0.3333, 0.4398], ["N", 0.6667, 0.6667, 0.4398], ["N", 0.8333, 1.0, 0.4398], ["N", 0.6667, 0.1667, 0.4398], ["N", 0.8333, 0.5, 0.4398], ["N", 0.0, 0.8333, 0.4398], ["N", 1.0, 0.3333, 0.4398], ["Ga", 0.1667, 0.6667, 0.401], ["Ga", 0.3333, 1.0, 0.401], ["Ga", 0.1667, 0.1667, 0.401], ["Ga", 0.3333, 0.5, 0.401], ["Ga", 0.5, 0.8333, 0.401], ["Ga", 0.5, 0.3333, 0.401], ["Ga", 0.6667, 0.6667, 0.401], ["Ga", 0.8333, 1.0, 0.401], ["Ga", 0.6667, 0.1667, 0.401], ["Ga", 0.8333, 0.5, 0.401], ["Ga", 0.0, 0.8333, 0.401], ["Ga", 1.0, 0.3333, 0.401], ["N", 0.0, 0.5, 0.3884], ["N", 0.1667, 0.8333, 0.3884], ["N", 0.0, 0.0, 0.3884], ["N", 0.1667, 0.3333, 0.3884], ["N", 0.3333, 0.6667, 0.3884], ["N", 0.3333, 0.1667, 0.3884], ["N", 0.5, 0.5, 0.3884], ["N", 0.6667, 0.8333, 0.3884], ["N", 0.5, 0.0, 0.3884], ["N", 0.6667, 0.3333, 0.3884], ["N", 0.8333, 0.6667, 0.3884], ["N", 0.8333, 0.1667, 0.3884], ["Ga", 0.0, 0.5, 0.3497], ["Ga", 0.1667, 0.8333, 0.3497], ["Ga", 0.0, 0.0, 0.3497], ["Ga", 0.1667, 0.3333, 0.3497], ["Ga", 0.3333, 0.6667, 0.3497], ["Ga", 0.3333, 0.1667, 0.3497], ["Ga", 0.5, 0.5, 0.3497], ["Ga", 0.6667, 0.8333, 0.3497], ["Ga", 0.5, 0.0, 0.3497], ["Ga", 0.6667, 0.3333, 0.3497], ["Ga", 0.8333, 0.6667, 0.3497], ["Ga", 0.8333, 0.1667, 0.3497], ["N", 0.1667, 0.6667, 0.337], ["N", 0.3333, 1.0, 0.337], ["N", 0.1667, 0.1667, 0.337], ["N", 0.3333, 0.5, 0.337], ["N", 0.5, 0.8333, 0.337], ["N", 0.5, 0.3333, 0.337], ["N", 0.6667, 0.6667, 0.337], ["N", 0.8333, 1.0, 0.337], ["N", 0.6667, 0.1667, 0.337], ["N", 0.8333, 0.5, 0.337], ["N", 0.0, 0.8333, 0.337], ["N", 1.0, 0.3333, 0.337], ["H", 0.3333, 1.0, 0.3168], ["H", 0.1667, 0.1667, 0.3168], ["H", 0.3333, 0.5, 0.3168], ["H", 0.5, 0.8333, 0.3168], ["H", 0.6667, 0.6667, 0.3168], ["H", 0.6667, 0.1667, 0.3168], ["H", 0.8333, 0.5, 0.3168], ["H", 0.0, 0.8333, 0.3168], ["H", 1.0, 0.3333, 0.3168], ["Ga", 0.9984, 0.5019, 0.0002], ["Ga", 0.1681, 0.838, 0.9997], ["Ga", 0.9983, 0.003, 0.0021], ["Ga", 0.1693, 0.3399, 0.0009], ["Ga", 0.3337, 0.6698, 0.9986], ["Ga", 0.331, 0.1678, 0.0029], ["Ga", 0.5011, 0.5054, 0.9995], ["Ga", 0.6683, 0.8344, 0.9991], ["Ga", 0.5007, 0.0046, 0.9992], ["Ga", 0.6685, 0.3357, 0.0017], ["Ga", 0.8341, 0.6691, 0.9996], ["Ga", 0.8309, 0.1663, 0.9993], ["N", 0.1675, 0.6707, 0.0125], ["N", 0.3338, 0.0014, 0.0134], ["N", 0.1655, 0.1705, 0.014], ["N", 0.3373, 0.507, 0.0127], ["N", 0.5019, 0.8372, 0.011], ["N", 0.4999, 0.3374, 0.0122], ["N", 0.6679, 0.6692, 0.0129], ["N", 0.8304, 1.0, 0.0134], ["N", 0.6654, 0.1677, 0.013], ["N", 0.8337, 0.5039, 0.0131], ["N", 0.0012, 0.8358, 0.0123], ["N", 0.9985, 0.3346, 0.0122], ["Ga", 0.1671, 0.6674, 0.051], ["Ga", 0.3335, 0.9993, 0.0516], ["Ga", 0.1661, 0.1674, 0.0521], ["Ga", 0.3343, 0.5016, 0.0512], ["Ga", 0.5004, 0.8338, 0.0504], ["Ga", 0.5004, 0.3347, 0.0514], ["Ga", 0.667, 0.6673, 0.0511], ["Ga", 0.8322, 0.9998, 0.0515], ["Ga", 0.6664, 0.166, 0.0513], ["Ga", 0.834, 0.5012, 0.0515], ["Ga", 0.0003, 0.8332, 0.0512], ["Ga", 0.9993, 0.3332, 0.051], ["N", 0.0, 0.5, 0.0641], ["N", 0.1667, 0.8333, 0.0641], ["N", 0.0, 0.0, 0.0641], ["N", 0.1667, 0.3333, 0.0641], ["N", 0.3333, 0.6667, 0.0641], ["N", 0.3333, 0.1667, 0.0641], ["N", 0.5, 0.5, 0.0641], ["N", 0.6667, 0.8333, 0.0641], ["N", 0.5, 0.0, 0.0641], ["N", 0.6667, 0.3333, 0.0641], ["N", 0.8333, 0.6667, 0.0641], ["N", 0.8333, 0.1667, 0.0641], ["Ga", 0.0, 0.5, 0.1028], ["Ga", 0.1667, 0.8333, 0.1028], ["Ga", 0.0, 0.0, 0.1028], ["Ga", 0.1667, 0.3333, 0.1028], ["Ga", 0.3333, 0.6667, 0.1028], ["Ga", 0.3333, 0.1667, 0.1028], ["Ga", 0.5, 0.5, 0.1028], ["Ga", 0.6667, 0.8333, 0.1028], ["Ga", 0.5, 0.0, 0.1028], ["Ga", 0.6667, 0.3333, 0.1028], ["Ga", 0.8333, 0.6667, 0.1028], ["Ga", 0.8333, 0.1667, 0.1028], ["N", 0.1667, 0.6667, 0.1155], ["N", 0.3333, 1.0, 0.1155], ["N", 0.1667, 0.1667, 0.1155], ["N", 0.3333, 0.5, 0.1155], ["N", 0.5, 0.8333, 0.1155], ["N", 0.5, 0.3333, 0.1155], ["N", 0.6667, 0.6667, 0.1155], ["N", 0.8333, 1.0, 0.1155], ["N", 0.6667, 0.1667, 0.1155], ["N", 0.8333, 0.5, 0.1155], ["N", 0.0, 0.8333, 0.1155], ["N", 1.0, 0.3333, 0.1155], ["Ga", 0.1667, 0.6667, 0.1542], ["Ga", 0.3333, 1.0, 0.1542], ["Ga", 0.1667, 0.1667, 0.1542], ["Ga", 0.3333, 0.5, 0.1542], ["Ga", 0.5, 0.8333, 0.1542], ["Ga", 0.5, 0.3333, 0.1542], ["Ga", 0.6667, 0.6667, 0.1542], ["Ga", 0.8333, 1.0, 0.1542], ["Ga", 0.6667, 0.1667, 0.1542], ["Ga", 0.8333, 0.5, 0.1542], ["Ga", 0.0, 0.8333, 0.1542], ["Ga", 1.0, 0.3333, 0.1542], ["N", 0.0, 0.5, 0.1669], ["N", 0.1667, 0.8333, 0.1669], ["N", 0.0, 0.0, 0.1669], ["N", 0.1667, 0.3333, 0.1669], ["N", 0.3333, 0.6667, 0.1669], ["N", 0.3333, 0.1667, 0.1669], ["N", 0.5, 0.5, 0.1669], ["N", 0.6667, 0.8333, 0.1669], ["N", 0.5, 0.0, 0.1669], ["N", 0.6667, 0.3333, 0.1669], ["N", 0.8333, 0.6667, 0.1669], ["N", 0.8333, 0.1667, 0.1669], ["Ga", 0.0, 0.5, 0.2056], ["Ga", 0.1667, 0.8333, 0.2056], ["Ga", 0.0, 0.0, 0.2056], ["Ga", 0.1667, 0.3333, 0.2056], ["Ga", 0.3333, 0.6667, 0.2056], ["Ga", 0.3333, 0.1667, 0.2056], ["Ga", 0.5, 0.5, 0.2056], ["Ga", 0.6667, 0.8333, 0.2056], ["Ga", 0.5, 0.0, 0.2056], ["Ga", 0.6667, 0.3333, 0.2056], ["Ga", 0.8333, 0.6667, 0.2056], ["Ga", 0.8333, 0.1667, 0.2056], ["N", 0.1667, 0.6667, 0.2182], ["N", 0.3333, 1.0, 0.2182], ["N", 0.1667, 0.1667, 0.2182], ["N", 0.3333, 0.5, 0.2182], ["N", 0.5, 0.8333, 0.2182], ["N", 0.5, 0.3333, 0.2182], ["N", 0.6667, 0.6667, 0.2182], ["N", 0.8333, 1.0, 0.2182], ["N", 0.6667, 0.1667, 0.2182], ["N", 0.8333, 0.5, 0.2182], ["N", 0.0, 0.8333, 0.2182], ["N", 1.0, 0.3333, 0.2182], ["H", 0.3333, 1.0, 0.2384], ["H", 0.1667, 0.1667, 0.2384], ["H", 0.3333, 0.5, 0.2384], ["H", 0.5, 0.8333, 0.2384], ["H", 0.6667, 0.6667, 0.2384], ["H", 0.6667, 0.1667, 0.2384], ["H", 0.8333, 0.5, 0.2384], ["H", 0.0, 0.8333, 0.2384], ["H", 1.0, 0.3333, 0.2384], ["O", 0.9738, 0.4099, 0.646], ["Nb", 0.3197, 0.0835, 0.8087], ["O", 0.1408, 0.9824, 0.632], ["O", 0.8261, 0.6763, 0.9632], ["O", 0.2989, 0.1438, 0.9667], ["O", 0.4117, 0.5198, 0.6662], ["O", 0.1811, 0.8476, 0.962], ["O", 0.2089, 0.4727, 0.6305], ["O", 0.1366, 0.6084, 0.9139], ["O", 0.7035, 0.9148, 0.8146], ["O", 0.6347, 0.5172, 0.6346], ["Nb", 0.9668, 0.8658, 0.8324], ["O", 0.4999, 0.177, 0.7359], ["Sn", 0.2456, 0.35, 0.6553], ["O", 0.6955, 0.5076, 0.9211], ["O", 0.1978, 0.2547, 0.8741], ["Nb", 0.4943, 0.9282, 0.7714], ["O", 0.9005, 0.05, 0.8738], ["O", 0.8088, 0.3515, 0.7642], ["O", 0.349, 0.662, 0.5887], ["O", 0.6874, 0.827, 0.9621], ["O", 0.4924, 0.665, 0.7091], ["Nb", 0.17, 0.2508, 0.7668], ["O", 0.0983, 0.3707, 0.7734], ["O", 0.6873, 0.1447, 0.7044], ["O", 0.4462, 0.9031, 0.7358], ["O", 0.6393, 0.803, 0.5926], ["Nb", 0.4319, 0.6935, 0.6753], ["O", 0.3457, 0.4445, 0.7526], ["O", 0.5343, 0.5382, 0.963], ["Nb", 0.4659, 0.7997, 0.6103], ["O", 0.6715, 0.0841, 0.7713], ["O", 0.2358, 0.1943, 0.7958], ["O", 0.3166, 0.6707, 0.9625], ["O", 0.488, 0.4053, 0.7091], ["O", 0.1465, 0.2845, 0.5892], ["O", 0.0304, 0.4923, 0.5928], ["O", 0.749, 0.2547, 0.909], ["O", 0.2028, 0.0887, 0.9191], ["O", 0.4914, 0.9571, 0.5927], ["Nb", 0.815, 0.0585, 0.8375], ["O", 0.6397, 0.3111, 0.5929], ["O", 0.3666, 0.9571, 0.7907], ["O", 0.8373, 0.7649, 0.8063], ["O", 0.0221, 0.9883, 0.5897], ["Nb", 0.6689, 0.0909, 0.8868], ["O", 0.4871, 0.8864, 0.6821], ["O", 0.5645, 0.7486, 0.6405], ["O", 0.4915, 0.774, 0.7835], ["O", 0.2212, 0.2386, 0.6873], ["Nb", 0.729, 0.8306, 0.8877], ["Nb", 0.0143, 0.8062, 0.6163], ["O", 0.8468, 0.8614, 0.9187], ["Sn", 0.5104, 0.3543, 0.6101], ["Nb", 0.6161, 0.2963, 0.7626], ["O", 0.249, 0.8, 0.8581], ["Nb", 0.1327, 0.5844, 0.6475], ["O", 0.6962, 0.9753, 0.9125], ["O", 0.5069, 0.2298, 0.7929], ["O", 0.2258, 0.6041, 0.6801], ["O", 0.391, 0.0998, 0.6898], ["Nb", 0.5108, 0.0332, 0.7058], ["O", 0.8013, 0.1397, 0.9641], ["O", 0.3321, 0.1839, 0.5893], ["Nb", 0.6806, 0.657, 0.9418], ["O", 0.8354, 0.6944, 0.5926], ["O", 0.137, 0.9178, 0.8145], ["O", 0.0716, 0.1988, 0.636], ["O", 0.3428, 0.2725, 0.6337], ["O", 0.8461, 0.1714, 0.5937], ["O", 0.2821, 0.9016, 0.9127], ["O", 0.5454, 0.5856, 0.8124], ["O", 0.4912, 0.0485, 0.8812], ["O", 0.6838, 0.3359, 0.9657], ["Nb", 0.159, 0.6615, 0.9462], ["O", 0.6128, 0.453, 0.7532], ["O", 0.8504, 0.8028, 0.636], ["O", 0.1284, 0.8068, 0.5897], ["O", 0.361, 0.0967, 0.8431], ["O", 0.6485, 0.9169, 0.8648], ["Sn", 0.1591, 0.1872, 0.9477], ["O", 0.7608, 0.1799, 0.8559], ["Nb", 0.6847, 0.6883, 0.6194], ["Sn", 0.8314, 0.0098, 0.943], ["O", 0.6431, 0.6943, 0.7576], ["O", 0.3305, 0.7455, 0.6382], ["O", 0.9963, 0.0247, 0.9659], ["O", 0.8821, 0.2026, 0.8128], ["O", 0.5247, 0.5181, 0.5906], ["Nb", 0.3482, 0.2203, 0.7089], ["O", 0.2018, 0.3563, 0.9654], ["O", 0.9777, 0.1185, 0.7621], ["O", 0.977, 0.0314, 0.8276], ["O", 0.2346, 0.169, 0.7393], ["O", 0.0432, 0.6927, 0.6403], ["Nb", 0.0823, 0.1023, 0.8889], ["O", 0.5985, 0.6763, 0.9061], ["O", 0.0037, 0.5235, 0.9643], ["O", 0.825, 0.785, 0.8615], ["O", 0.0076, 0.1576, 0.9211], ["Nb", 0.2838, 0.9468, 0.8745], ["Sn", 0.8875, 0.2317, 0.7747], ["Nb", 0.3356, 0.0236, 0.942], ["O", 0.4803, 0.1995, 0.925], ["Nb", 0.5111, 0.5471, 0.7364], ["O", 0.1088, 0.9545, 0.8694], ["Sn", 0.0075, 0.3241, 0.6116], ["Nb", 0.163, 0.1338, 0.6103], ["O", 0.4664, 0.0129, 0.963], ["Nb", 0.665, 0.3332, 0.9303], ["Nb", 0.6493, 0.735, 0.7955]]}, "definitions": "The barrier for holes is the channel's valence edge less the insulator's, and that for electrons is the insulator's conduction edge less the channel's. By our own rule, the glass's valence edge passes over one filled level for every 20 anions, which in oxides usually puts it 0.2 to 0.7 eV under the highest, and with nitrogen can put it further. Its conduction edge passes over up to as many empty levels that are spread over fewer than ten atoms.", "run_times": ["r²SCAN and HSE06 on the channel's crystal (4 atoms): 11 s on 16 vCPUs (Intel Xeon).", "melt, quench and vibrations of the glass with PET-MAD, 6 runs (102 atoms): 1,233 to 1,827 s each on 4 vCPUs (AMD EPYC, Intel Xeon).", "r²SCAN relaxation of the glass in the DFT code, 6 runs (102 atoms): 348 to 1,288 s each on 16 vCPUs (Intel Xeon).", "levels of the glass in the DFT code, once with HSE06 and twice with dielectric-dependent PBE0, 6 runs (102 atoms): 369 to 899 s each on 16 vCPUs (Intel Xeon).", "melt and quench of the insulator on the channel with PET-MAD, 10 runs (279 atoms): 1,299 to 2,410 s each on 16 vCPUs (AMD EPYC).", "r²SCAN relaxation of the stack in the DFT code, 10 runs (369 atoms): 455 to 1,884 s each on 16 vCPUs (Intel Xeon)."]}